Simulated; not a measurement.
{"material": "amorphous Ta₆₈Al₁₆Zr₁₆ oxide", "nominal_atomic_percent": {"Al": 4.91, "O": 69.33, "Ta": 20.86, "Zr": 4.91}, "how_its_cells_were_made": "The learned potential PET-MAD-S 1.6 cooled 6 melts of about 101 atoms (starting temperature 4100 to 4400 K) at 90 to 98 K/ps, with its pressure corrected to DFT's, to 45% of their starting temperature, and then to 300 K in a few ps. VASP, in r²SCAN+rVV10 without spin, then relaxed each glass's atoms and volume at 0 K. Springs kept the hot anions from pairing. So fast a quench leaves more disorder than a real glass has, and the composition may really crystallise or unmix.", "cell": "Number 4 of 6. One cell's values scatter about the glass's.", "atoms_in_the_cell": {"Al": 5, "O": 70, "Ta": 21, "Zr": 5}, "structure": {"method": "A learned potential's quench, last relaxed in r²SCAN+rVV10 by our DFT code.", "cubic_cell_side_angstrom": 11.039, "positions_angstrom": {"Al": [[0.05, 8.3, 5.55], [4.77, 9.61, 11.04], [10.2, 1.4, 7.14], [0.05, 4.16, 0.94], [7.17, 1.51, 10.73]], "O": [[5.69, 1.97, 9.88], [6.74, 10.28, 7.52], [7.81, 11.03, 10.11], [7.79, 2.35, 7.05], [3.67, 3.62, 1.28], [3.69, 7.34, 5.29], [7.9, 8.38, 2.95], [9.14, 0.27, 6.23], [4.58, 6.5, 1.44], [6.39, 4.26, 8.21], [10.64, 2.63, 0.28], [9.14, 4.75, 7.3], [1.57, 9.56, 9.38], [0.81, 9.84, 1.52], [9.42, 9.13, 0.87], [5.25, 1.98, 3.42], [8.98, 2.62, 3.48], [1.11, 9.26, 6.58], [6.29, 9.38, 0.88], [2.08, 1.75, 10.41], [9.32, 8.69, 4.91], [0.8, 4.04, 2.51], [1.88, 1.37, 2.39], [3.2, 2.42, 4.82], [6.84, 3.5, 4.65], [5.69, 9.05, 9.58], [0.15, 6.02, 8.95], [5.55, 10.73, 5.24], [5.09, 6.76, 8.15], [2.01, 6.45, 2.31], [3.89, 9.29, 7.24], [9.66, 5.1, 1.11], [6.84, 5.88, 2.3], [7.2, 1.11, 1.4], [3.32, 6.05, 10.02], [4.12, 0.13, 10.82], [7.8, 6.04, 5.38], [1.34, 4.93, 0.01], [0.39, 9.16, 3.98], [7.69, 7.73, 7.93], [10.51, 7.2, 2.68], [9.72, 8.31, 9.6], [5.74, 4.96, 10.75], [0.91, 3.33, 8.72], [9.86, 10.9, 2.97], [10.73, 11.04, 10.28], [7.97, 3.12, 10.37], [7.62, 0.74, 4.37], [1.99, 4.69, 4.49], [2.89, 10.22, 3.93], [2.26, 5.81, 7.54], [10.13, 2.56, 5.78], [5.44, 1.88, 6.51], [0.5, 0.73, 4.66], [0.99, 6.82, 5.13], [1.02, 7.62, 11.02], [9.71, 2.15, 8.66], [8.47, 5.44, 9.53], [0.66, 0.68, 7.82], [6.72, 3.61, 1.71], [10.02, 5.07, 4.25], [6.2, 8.29, 5.87], [4.46, 4.49, 3.59], [4.28, 4.61, 6.21], [3.57, 3.7, 9.07], [9.95, 7.39, 6.79], [3.47, 8.59, 0.5], [7.41, 7.21, 0.25], [3.41, 0.68, 8.13], [5.15, 8.47, 3.14]], "Ta": [[4.96, 5.06, 9.09], [2.0, 10.31, 7.8], [1.75, 4.88, 9.19], [8.04, 7.7, 5.97], [9.64, 1.09, 4.45], [0.54, 5.8, 3.52], [6.43, 7.72, 1.98], [9.56, 6.69, 8.55], [2.84, 5.82, 5.78], [2.68, 6.92, 0.62], [5.54, 8.56, 7.75], [9.76, 8.91, 2.84], [1.3, 10.81, 3.22], [8.18, 3.55, 8.47], [7.03, 2.09, 2.94], [3.86, 1.57, 9.69], [4.9, 3.1, 5.18], [0.1, 9.27, 10.9], [6.86, 0.59, 6.26], [0.27, 1.75, 9.87], [5.09, 4.71, 1.85]], "Zr": [[2.6, 3.12, 3.01], [7.87, 5.12, 0.5], [4.4, 9.21, 4.76], [7.78, 9.14, 10.36], [8.71, 4.09, 5.29]]}}, "density": {"method": "The volume that VASP's r²SCAN+rVV10 gave after the learned potential's quench.", "known_error": "It was 4% from the measured density (root mean square) in 45 oxide glasses and dense films.", "g_per_cm3": 6.8}, "thermal_conductivity": {"method": "Calculated by the harmonic theory of Allen and Feldman, in r²SCAN+rVV10 without spin, by our plane-wave PAW DFT code. That relaxed the cell's atoms again at its volume, to 0.003 eV/Å, and found its force constants by perturbation theory, at 500 eV and Γ. They were interpolated to 4×4×4 wavevectors, with the long-ranged forces of the Born charges. A mode's diffusivity sums its couplings to the others by the heat flux, and we gave that sum's delta function a Gaussian's standard deviation of 1.1 meV, which is four spacings of the lower half of the modes. The modes have Bose–Einstein statistics, and the structure is frozen at every temperature. Anharmonicity, the long free paths of sound waves, any electrons' heat and a film's interfaces are left out.", "known_error": "It usually reads low, and it failed its check on films. For about 55 bulk oxide glasses at room temperature, it gave a median 0.8 of the measured value, and 0.65 to 1.1 for eight in ten. About a quarter of those were measured as diffusivities, which we multiplied by our own heat capacities. For 19 oxide and nitride films the median was 0.8 too, but that range was 0.5 to 1.6, and it predicted the changes between one laboratory's films no better than assuming none. In–Zn and In–Ga–Zn oxides read 0.45 to 0.75, and no oxide of Hf or Zr could be checked. Other temperatures are nearly unchecked, and the cold values can be much lower still, as Si₃N₄'s was at 100 K.", "at_300_k_w_per_m_k": 0.71, "along_x_y_and_z_at_300_k_w_per_m_k": [0.781, 0.714, 0.636], "by_temperature_w_per_m_k": {"100 K": 0.365, "150 K": 0.495, "200 K": 0.588, "250 K": 0.658, "300 K": 0.71, "400 K": 0.781, "500 K": 0.822, "600 K": 0.849}}, "dielectric_response": {"method": "Perturbation theory in r²SCAN+rVV10 by our DFT code, on a shifted 2×2×2 mesh, with the ions' part from the harmonic modes at Γ. One soft mode can dominate that part in a cell.", "known_error": "These weren't themselves checked against measurements. In 356 oxide cells both constants were a median 2% above those of a method in VASP, whose static constant erred by about 25% against measured oxides. That one was 1.6 to 1.8 times too high for five of nine films with much La or Zr, and only 0.4 to 0.6 of the four highest measured constants, those of Nb₂O₅, SrTa₂O₆, LaLuO₃ and a bismuth borate.", "electronic_dielectric_constant": 4.12, "static_dielectric_constant": 17.3, "mean_born_charges_e": {"Al": 3.29, "O": -2.41, "Ta": 5.97, "Zr": 5.34}}, "run_times": ["r²SCAN+rVV10 relaxation, perturbation theory with a field and Allen–Feldman sums in our DFT code (101 atoms): 532 s on 16 vCPUs (AMD EPYC)."]}